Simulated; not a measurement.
{"formula": "VOF3", "space_group": "P2_1/c", "property": "surface energy and band edges", "of": {"face": "(0 0 1)", "termination": "F, with F at 0.97 Å beneath it as cut"}, "method": {"name": "r²SCAN+rVV10 on a slab, with HSE06 for the band edges that are marked so", "program": "dft", "known_error": "In our tests on ten faces, ionisation energies were on average 0.4 eV off in HSE06 and 0.8 in r²SCAN, and up to 1.1 and 1.7 too low (MgO), and seven faces' affinities 0.3 and 0.4 eV off on average, and up to 0.9 and 1.2; the surface energy is untested."}, "notes": ["Layers, chains or molecules can stay where the learned potential left them, with forces under the limit, so the outer atoms' moves are unsure.", "The cut isn't flat, but goes round some atoms.", "The cut breaks 7.3 V–F (2.37 Å) bonds per nm², for the two new faces together.", "The slab is bare and stoichiometric. A learned potential (PET-OMat) chose its cut and starting positions, from which r²SCAN+rVV10 relaxed it, with its middle held. A reconstruction may have been missed.", "The remaining notes are on the crystal's structure and ground state.", "In our tests on thirteen oxides of pentavalent V, the gap in r²SCAN was from 13% narrower than the measured one to 30% wider, and more often wider."], "structure": {"cell": {"a": 5.483, "b": 4.991, "c": 9.255, "beta": 91.19}, "sites": [["V", "4e", 0.1746, 0.0836, 0.3758], ["O", "4e", 0.3029, 0.1664, 0.9406], ["F", "4e", 0.0478, 0.2066, 0.2102], ["F", "4e", 0.1537, 0.6365, 0.0458], ["F", "4e", 0.4105, 0.6105, 0.8146]], "relaxed_in": "r²SCAN+rVV10", "starting_structure": "a measured one from the Crystallography Open Database", "slab": {"atoms": 60, "thickness_A": 27.8, "surface_cell": {"a": 4.99, "b": 5.48, "gamma": 90.0}}}, "values": {"surface_energy_J_per_m2": 0.29, "ionisation_energy_eV": 10.34, "electron_affinity_eV": 6.55, "ionisation_energy_hse06_eV": 11.44, "electron_affinity_hse06_eV": 6.04, "gap_at_face_eV": 3.79, "tensile_surface_stress_averaged_over_directions_N_per_m": -0.1, "outer_atoms_move_out_from_slab_middle_A": {"F": 0.0}}, "ground_state": {"method": "r²SCAN+rVV10", "program": "dft", "energy_above_hull_meV_per_atom": 0, "magnetic_order": "none"}, "notes_on_the_results": {"notes": ["Another cut of this face gives 0.28 J/m²."]}, "run_times": {"this_property": ["The learned potential PET-OMat, first guess at the structure, which DFT may not use (20 atoms): 13 s on 4 vCPUs (Intel Xeon).", "The learned potential PET-OMat, screening and relaxations of candidate slabs, 4 runs: from 1.8 min (at most 128 atoms, 1 face) to 8.9 min (at most 128 atoms, 14 faces) on 16 vCPUs (Intel Xeon), summing to 18 min.", "r²SCAN+rVV10 relaxation in a fixed cell, 8 runs (cell with vacuum): from 17 s (40 atoms, 8 k-points, 5 steps) to 54 s (100 atoms, 6 k-points, 5 steps) on 16 vCPUs (AMD EPYC), summing to 4.0 min.", "r²SCAN+rVV10 single point, 12 runs: from 8 s (20 atoms, 75 k-points) to 78 s (100 atoms, 12 k-points, cell with vacuum) on 16 vCPUs (AMD EPYC), summing to 4.6 min.", "r²SCAN+rVV10 single point, 3 runs: from 13 s (20 atoms, 60 k-points) to 23 s (40 atoms, 6 k-points, cell with vacuum) on 4 vCPUs (AMD EPYC), summing to 49 s.", "r²SCAN+rVV10 single point with band energies, 4 runs (cell with vacuum): from 33 s (60 atoms, 15 k-points, bands at 18 k-points) to 2.3 min (100 atoms, 12 k-points, bands at 22 k-points) on 16 vCPUs (AMD EPYC), summing to 4.7 min.", "r²SCAN+rVV10 single point with band energies, 2 runs (20 atoms, bands at 1 k-point): 10 s (24 k-points) and 10 s (32 k-points) on 4 vCPUs (AMD EPYC).", "HSE06 single point with band energies (20 atoms, 24 k-points, bands at 5 k-points): 24 s on 16 vCPUs (Intel Xeon).", "HSE06 single point, 4 runs (cell with vacuum): from 4.2 min (40 atoms, 9 k-points) to 16 min (60 atoms, 6 k-points) on 16 vCPUs (AMD EPYC), summing to 30 min.", "Together these used 17 vCPU-hours.", "These runs were for 4 cuts of its faces together."]}}